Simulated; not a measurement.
{"title": "Al(CH₃)₃(g) → Al(CH₃)₂* + CH₃*, at two bonded surface atoms (bare In and bare Sb) on InSb(110)", "sort": "dissociative adsorption", "process": "epitaxy on InSb from the vapour, or its doping, pretreatment or contamination", "equation": "Al(CH₃)₃(g) → Al(CH₃)₂* + CH₃*", "surface": "InSb(110): unreconstructed, and the face of cleavage rather than the usual one of growth. It is clean. The site is two bonded surface atoms (In and Sb), which are bare. In the equation, * marks a group on the surface.", "molecules": ["trimethylaluminium"], "series": [{"series": "dissociative adsorption, as the crystal changes (reaction: Al(CH₃)₃(g) → Al(CH₃)₂* + CH₃*; face: (110); cover of the other sites: none; site: two bonded surface atoms)", "what_changes": "the crystal", "here": "InSb, at two bonded surface atoms (bare In and bare Sb)"}, {"series": "dissociative adsorption, as the reaction changes (crystal: InSb; face: (110); cover of the other sites: none; at two bonded surface atoms (bare In and bare Sb))", "what_changes": "the reaction", "here": "Al(CH₃)₃(g) → Al(CH₃)₂* + CH₃*"}], "method": {"slab": "The slab has 5 atomic layers, and was built at the bulk's r²SCAN+rVV10 lattice constants. Its lowest layer is held, as is the underside's ending of H. The top's reconstruction and cover were chosen, and weren't tested against others. For this record DFT relaxed all but the 24 held atoms of the slab's 72 (In₃₀Sb₃₀H₁₂), in a periodic cell of 13.83 by 13.04 Å at 90° (1.80 nm²) that is 27.5 Å high.", "dft": "Plane-wave PAW DFT in our DFT code, with a cutoff of 510 eV (around which the plane waves fade out), a 2×2 mesh of k-points shifted from Γ by 0.5 and 0.5 of a step, Gaussian smearing of 0.02 eV and a dipole correction. Each gas is one molecule in a box, at the same cutoff. Structures were converged on r²SCAN+rVV10's own forces, to 0.03 eV/Å unless a doubt says otherwise, by our optimiser, in which a learned potential only chooses the next point. Each energy is then a single point with a search for lower electronic states, magnetic ones included. The values in HSE06-D3(BJ), rev-vdW-DF2, RPBE and ωB97M-V are such single points on r²SCAN+rVV10's structures, and not those methods' own minima or saddles. RPBE has no dispersion term, so can put a state that dispersion binds, as it does a large adsorbed molecule, far too high.", "search": "Paths were searched with the potential PET-MAD (PET-MAD-S 1.6, learned from r²SCAN without spin), with D3(BJ) added. From 2 choices of reacting atoms it relaxed 98 poses with the bonds half made, tried to climb from 16 of them to saddles, and drove the bonds from 10 other starts, and found 10 paths, repeats included. The choices were of these sorts: Al(CH₃)₂ goes to the In atom and CH₃ to the Sb atom; Al(CH₃)₂ goes to the Sb atom and CH₃ to the In atom. 3 of the lowest paths were then tried in DFT. The record gives one that runs downhill from the gas if there is one, and otherwise the lowest, preferring those without side reactions. Each saddle has a negative curvature in DFT, and was followed down on both sides. A lower path, or another reaction altogether, may exist. Any barrier between the gas and the path's start wasn't searched for in DFT. For the product and adsorbed gas, DFT also began from a like step's form, with this step's elements put in and relaxed on a learned potential.", "zero_point_terms": "They are harmonic, from the vibrations of 19 atoms at and around the reacting bonds, with all the others held. Each is for r²SCAN+rVV10's own states, and needn't suit a method whose value is between others.", "warnings": "The optimiser's points go through the program's interface for dynamics, which can warn of a trajectory's energy whenever the search jumps to an unrelated structure. A real change of electronic state at a given structure shows against its single point, and is then listed as a doubt."}, "known_errors": ["This sort of step missed our check against measurements. Against 3 measured activation energies of hydrides' and HCl's sticking on Si(001) and Ge(001), with zero-point terms added and the lowest of our mechanisms for each, r²SCAN+rVV10 was off by 0.33 eV on average (98% of their mean size), and too low in each. On the same structures the error was 0.26 eV (77%) in HSE06-D3(BJ), 0.21 eV (62%) in rev-vdW-DF2, 0.19 eV (57%) in RPBE. An apparent activation energy of sticking is only a rough measure of the saddle's energy from the gas.", "In 94 random steps of this kind, a second search with two to four times the tries found a path more than 0.1 eV lower, or one with no barrier, in 6, where barriers averaged 1.0 eV. Six slower ones hadn't ended, and neither search can find a mechanism that wasn't among its routes.", "On our structures, mostly of non-metals, VASP's single points repeated 133 of r²SCAN+rVV10's barriers to 0.008 eV on average (1% of their mean size), and 159 reaction energies to 0.012 eV (1%). A finer k-mesh moved such values by under 0.01 eV on average (under 1%), and by 0.17 eV at most.", "Energies are electronic ones, extrapolated to no smearing, with no zero-point, thermal or entropy terms and no spin–orbit coupling. They hold for this slab and coverage, and the slab's size wasn't varied for this case."], "reacting_bonds": {"site_and_mechanism": "Al(CH₃)₂ goes to the Sb atom and CH₃ to the In atom", "bonds_to_form": ["Al73–Sb4", "C74–In8"], "bonds_to_break": ["Al73–C74"]}, "outcome": "One saddle was found on the path.", "values": [{"quantity": "barrier", "definition": "The energy of the saddle less that of the adsorbed complex. The path itself starts 0.27 eV above the latter, and no barrier between those two was calculated.", "eV": {"r²SCAN+rVV10": 0.7, "HSE06-D3(BJ)": 0.68, "rev-vdW-DF2": 0.7, "RPBE": 0.55, "ωB97M-V": 0.57}, "agreement": "The slab's 4 methods with dispersion span 0.13 eV, or 19% of r²SCAN+rVV10's value.", "zero_point_term_to_add_eV": {"r²SCAN+rVV10": -0.01}}, {"quantity": "saddle's energy from the gas", "definition": "The energy of the saddle less that of the reactants apart. It's negative where the saddle lies below the gas's level.", "eV": {"r²SCAN+rVV10": -0.36, "HSE06-D3(BJ)": -0.56, "rev-vdW-DF2": -0.16, "RPBE": 0.5, "ωB97M-V": -0.48}, "agreement": "The slab's 4 methods with dispersion agree on the sign, and span 0.40 eV, or 111% of r²SCAN+rVV10's value. RPBE, without dispersion, has the opposite sign to r²SCAN+rVV10.", "zero_point_term_to_add_eV": {"r²SCAN+rVV10": 0.04}}, {"quantity": "reverse barrier", "definition": "The energy of the saddle less that of the path's end.", "eV": {"r²SCAN+rVV10": 0.39, "HSE06-D3(BJ)": 0.47, "rev-vdW-DF2": 0.39, "RPBE": 0.18, "ωB97M-V": 0.41}, "agreement": "The slab's 4 methods with dispersion span 0.08 eV, or 21% of r²SCAN+rVV10's value.", "zero_point_term_to_add_eV": {"r²SCAN+rVV10": 0.0}}, {"quantity": "adsorption energy", "definition": "The energy of the adsorbed complex less that of the reactants apart. It's negative where the gas binds, before it reacts. Only places near the reacting sites were searched.", "eV": {"r²SCAN+rVV10": -1.06, "HSE06-D3(BJ)": -1.23, "rev-vdW-DF2": -0.86, "RPBE": -0.04, "ωB97M-V": -1.05}, "agreement": "The slab's 4 methods with dispersion agree on the sign, and span 0.37 eV, or 35% of r²SCAN+rVV10's value. RPBE, without dispersion, has the same sign as r²SCAN+rVV10.", "zero_point_term_to_add_eV": {"r²SCAN+rVV10": 0.05}}, {"quantity": "reaction energy", "definition": "The energy of the path's end less that of the reactants apart. It's negative where the step releases energy. The product is the minimum in which this path ends, and may not be the lowest.", "eV": {"r²SCAN+rVV10": -0.75, "HSE06-D3(BJ)": -1.02, "rev-vdW-DF2": -0.55, "RPBE": 0.32, "ωB97M-V": -0.9}, "agreement": "The slab's 4 methods with dispersion agree on the sign, and span 0.47 eV, or 63% of r²SCAN+rVV10's value. RPBE, without dispersion, has the opposite sign to r²SCAN+rVV10.", "zero_point_term_to_add_eV": {"r²SCAN+rVV10": 0.05}}], "rate_constants": {"about": "log₁₀ of rates in s⁻¹ over one saddle at one site, by harmonic transition-state theory. Each takes its method's energies, and r²SCAN+rVV10's quantum vibrations of the atoms that the zero-point terms cover, with those under 50 cm⁻¹ raised to that. The spread is that of the methods with dispersion. It isn't the whole error, since tunnelling, other paths, anharmonic motion and the other atoms' entropy are left out. None is given where a barrier is too low for the theory, or from a molecule that the method binds by under 3kT. They haven't been checked against measurements, and aren't rates of growth or etching.", "tables": [{"of": "From the gas over the saddle. It's for a free site and an ideal gas at 1 Torr, and holds while adsorbed molecules mostly desorb again. None is given where they would mostly fill the site.", "rates": [{"celsius": 300, "log10_per_second": {"r²SCAN+rVV10": 2.6, "HSE06-D3(BJ)": 4.3, "rev-vdW-DF2": 0.8, "RPBE": -5.0, "ωB97M-V": 3.6}, "spread_in_decades": 3.5}, {"celsius": 400, "log10_per_second": {"r²SCAN+rVV10": 2.2, "HSE06-D3(BJ)": 3.7, "rev-vdW-DF2": 0.7, "RPBE": -4.2, "ωB97M-V": 3.1}, "spread_in_decades": 3.0}, {"celsius": 500, "log10_per_second": {"r²SCAN+rVV10": 2.0, "HSE06-D3(BJ)": 3.3, "rev-vdW-DF2": 0.7, "RPBE": -3.6, "ωB97M-V": 2.8}, "spread_in_decades": 2.6}]}, {"of": "From the adsorbed complex over the saddle. The molecule can desorb instead, so this doesn't rank gases by how readily they react.", "rates": [{"celsius": 300, "log10_per_second": {"r²SCAN+rVV10": 6.8, "HSE06-D3(BJ)": 7.0, "rev-vdW-DF2": 6.8, "RPBE": null, "ωB97M-V": 7.9}, "spread_in_decades": 1.1}, {"celsius": 400, "log10_per_second": {"r²SCAN+rVV10": 7.7, "HSE06-D3(BJ)": 7.9, "rev-vdW-DF2": 7.7, "RPBE": null, "ωB97M-V": 8.7}, "spread_in_decades": 1.0}, {"celsius": 500, "log10_per_second": {"r²SCAN+rVV10": 8.4, "HSE06-D3(BJ)": 8.5, "rev-vdW-DF2": 8.4, "RPBE": null, "ωB97M-V": 9.2}, "spread_in_decades": 0.8}]}, {"of": "Backwards from the path's end over the saddle.", "rates": [{"celsius": 300, "log10_per_second": {"r²SCAN+rVV10": 9.0, "HSE06-D3(BJ)": 8.3, "rev-vdW-DF2": 9.0, "RPBE": 10.8, "ωB97M-V": 8.8}, "spread_in_decades": 0.7}, {"celsius": 400, "log10_per_second": {"r²SCAN+rVV10": 9.5, "HSE06-D3(BJ)": 9.0, "rev-vdW-DF2": 9.5, "RPBE": 11.1, "ωB97M-V": 9.3}, "spread_in_decades": 0.5}, {"celsius": 500, "log10_per_second": {"r²SCAN+rVV10": 9.9, "HSE06-D3(BJ)": 9.4, "rev-vdW-DF2": 9.9, "RPBE": 11.3, "ωB97M-V": 9.7}, "spread_in_decades": 0.5}]}]}, "states": {"about": "All of these are r²SCAN+rVV10's, unless a key names another method. An atom's number is its place in the cell, and a bonded neighbour is any atom within about 1.3 times the sum of the covalent radii, which at a saddle can be a mere contact. Energies count from the surface before the step, with any arriving gas far away. An imaginary wavenumber is from DFT's curvature along a direction that the optimiser's model gave, so its size is a lower limit. A slab's gap and edges are those of the whole thin slab at its k-points, surface states and underside included, so they aren't the material's own. Those points omit Γ, so they can overstate even the slab's gap, and serve only to compare states. Where a molecule has no bound empty level, its LUMO is a state of its box. The dipole is the whole cell's, and is positive where its positive end is on top.", "in_order": [{"state": "the surface before the step", "is": "a minimum", "bonded_neighbours_Å": {"Sb4": "In7 2.81, In8 2.81, In16 2.84", "In8": "Sb20 2.80, Sb5 2.81, Sb4 2.81"}, "bader_charges_e": {"Sb4": -0.42, "In8": 0.47}, "gap_eV": {"r²SCAN+rVV10": 1.45, "HSE06-D3(BJ)": 1.76}, "band_edges_from_the_vacuum_eV": {"r²SCAN+rVV10": {"highest_filled": -5.04, "lowest_empty": -3.59}, "HSE06-D3(BJ)": {"highest_filled": -5.16, "lowest_empty": -3.4}}, "dipole_e_Å": 0.25}, {"state": "the arriving gas", "is": "a molecule of AlC₃H₉", "lengths_Å": {"Al73–C74": 1.95}, "bonded_neighbours_Å": {"Al73": "C82 1.95, C78 1.95, C74 1.95", "C74": "H76 1.09, H77 1.09, H75 1.10, Al73 1.95"}, "bader_charges_e": {"Al73": 2.35, "C74": -0.75}, "homo_lumo_gap_eV": {"r²SCAN+rVV10": 5.76, "HSE06-D3(BJ)": 6.41}}, {"state": "the adsorbed complex", "is": "a minimum off the path, the lowest that was found with the gas whole, which may lie at another site", "energy_eV": -1.06, "lengths_Å": {"Al73–C74": 2.01, "Al73–Sb4": 2.87, "H77–In2": 2.35}, "bonded_neighbours_Å": {"In2": "Sb14 2.82, Sb10 2.82, Sb11 2.82", "Sb4": "In7 2.82, In8 2.82, In16 2.86, Al73 2.87", "Al73": "C78 1.96, C82 1.99, C74 2.01, Sb4 2.87", "C74": "H76 1.09, H75 1.10, H77 1.10, Al73 2.01", "H77": "C74 1.10"}, "bader_charges_e": {"In2": 0.56, "Sb4": -0.7, "Al73": 2.32, "C74": -0.7, "H77": -0.07, "sum over the atoms from the gas": -0.01}, "gap_eV": {"r²SCAN+rVV10": 1.5, "HSE06-D3(BJ)": 1.82}, "dipole_e_Å": 0.18}, {"state": "the path's start", "is": "a minimum", "energy_eV": -0.8, "lengths_Å": {"Al73–Sb4": 2.95, "C74–In8": 2.63, "Al73–C74": 2.04}, "bonded_neighbours_Å": {"Sb4": "In7 2.82, In16 2.84, In8 2.89, Al73 2.95", "In8": "C74 2.63, Sb20 2.80, Sb5 2.82, Sb4 2.89", "Al73": "C78 1.95, C82 1.97, C74 2.04, Sb4 2.95", "C74": "H77 1.09, H76 1.09, H75 1.11, Al73 2.04, In8 2.63"}, "bader_charges_e": {"Sb4": -0.64, "In8": 0.56, "Al73": 2.31, "C74": -0.77, "sum over the atoms from the gas": 0.01}, "gap_eV": {"r²SCAN+rVV10": 1.48, "HSE06-D3(BJ)": 1.8}, "dipole_e_Å": 0.28}, {"state": "the saddle", "is": "a saddle", "energy_eV": -0.36, "lengths_Å": {"Al73–Sb4": 2.63, "C74–In8": 2.22, "Al73–C74": 2.91}, "angles_deg": {"C74–Al73–Sb4": 93, "Al73–C74–In8": 80}, "imaginary_wavenumber_per_cm": 56, "bonded_neighbours_Å": {"Sb4": "Al73 2.63, In7 2.80, In16 2.83, In8 2.90", "In8": "C74 2.22, Sb20 2.81, Sb5 2.84, Sb4 2.90", "Al73": "C78 1.94, C82 1.95, Sb4 2.63", "C74": "H77 1.09, H76 1.09, H75 1.10, In8 2.22"}, "bader_charges_e": {"Sb4": -1.02, "In8": 0.7, "Al73": 2.23, "C74": -0.43, "sum over the atoms from the gas": 0.28}, "gap_eV": {"r²SCAN+rVV10": 1.46, "HSE06-D3(BJ)": 1.78}, "dipole_e_Å": 0.44}, {"state": "the path's end", "is": "a minimum", "energy_eV": -0.75, "lengths_Å": {"Al73–Sb4": 2.63, "C74–In8": 2.18, "Al73–C74": 5.58}, "bonded_neighbours_Å": {"Sb4": "Al73 2.63, In7 2.82, In16 2.86, In8 2.95", "In8": "C74 2.18, Sb5 2.83, Sb20 2.84, Sb4 2.95", "Al73": "C78 1.95, C82 1.95, Sb4 2.63", "C74": "H77 1.09, H75 1.09, H76 1.09, In8 2.18"}, "bader_charges_e": {"Sb4": -1.01, "In8": 0.76, "Al73": 2.2, "C74": -0.36, "sum over the atoms from the gas": 0.26}, "gap_eV": {"r²SCAN+rVV10": 1.5, "HSE06-D3(BJ)": 1.81}, "dipole_e_Å": 0.46}]}, "structures": {"about": "Positions in Å of the reacting groups and the atoms that hold them, with the vacuum along +z. The slab is periodic in its plane, so two bonded atoms may be printed a cell apart. The minima and saddles are r²SCAN+rVV10's.", "the path's start": "Sb4 2.26 4.45 16.85; Sb5 6.88 4.52 16.94; In7 -0.03 5.91 16.13; In8 4.60 6.04 16.26; In16 2.36 3.16 14.32; Sb20 4.59 8.04 14.30; Al73 3.04 6.52 18.82; C74 4.50 7.80 18.21; H75 4.46 8.19 19.25; H76 5.57 7.64 18.06; H77 4.17 8.63 17.58; C78 3.65 5.33 20.24; H79 3.94 5.91 21.12; H80 2.88 4.63 20.56; H81 4.52 4.75 19.95; C82 1.31 7.46 18.82; H83 1.11 7.96 17.86; H84 0.47 6.78 19.04; H85 1.27 8.25 19.57", "the saddle": "Sb4 2.30 4.76 16.47; Sb5 6.87 4.55 16.95; In7 -0.15 6.04 16.04; In8 4.71 6.37 16.61; In16 2.35 2.98 14.27; Sb20 4.64 8.04 14.35; Al73 2.68 5.22 19.03; C74 4.43 7.49 18.51; H75 4.47 6.91 19.44; H76 5.31 8.15 18.53; H77 3.54 8.12 18.49; C78 3.93 4.16 20.07; H79 4.23 4.67 20.99; H80 3.47 3.21 20.35; H81 4.84 3.92 19.51; C82 1.34 6.47 19.71; H83 1.16 7.29 19.00; H84 0.38 5.95 19.85; H85 1.62 6.91 20.66", "the path's end": "Sb4 2.37 4.86 16.58; Sb5 6.92 4.51 16.97; In7 -0.18 5.94 16.09; In8 4.86 6.43 16.75; In16 2.33 3.17 14.27; Sb20 4.63 7.98 14.38; Al73 2.20 2.63 17.96; C74 4.52 7.67 18.51; H75 4.50 7.04 19.40; H76 5.33 8.40 18.60; H77 3.58 8.20 18.41; C78 3.90 1.85 18.55; H79 4.23 2.35 19.47; H80 3.81 0.79 18.78; H81 4.70 2.00 17.82; C82 0.48 1.86 18.47; H83 0.06 2.40 19.33; H84 -0.28 1.95 17.68; H85 0.57 0.81 18.76"}, "run_times": ["relaxations with the learned potential PET-MAD and D3(BJ) (72 atoms): 26 s on 8 vCPUs (AMD EPYC).", "search for the step's paths with the learned potential PET-MAD and D3(BJ) (85 atoms): 936 s on 16 vCPUs (AMD EPYC).", "r²SCAN+rVV10 relaxation in our DFT code, with the learned potential PET-MAD choosing the steps, 4 runs (72 to 85 atoms): 97 to 368 s each on 16 vCPUs (AMD EPYC, AMD EPYC 9755, Intel Xeon).", "r²SCAN+rVV10 single point in our DFT code, with a search for lower electronic states, 7 runs (72 to 85 atoms): 139 to 401 s each on 16 vCPUs (AMD EPYC, AMD EPYC 9755).", "r²SCAN+rVV10 relaxation of a molecule in our DFT code, with the learned potential PET-MAD choosing the steps (13 atoms): 23 s on 8 vCPUs (AMD EPYC).", "r²SCAN+rVV10 single point of a molecule in our DFT code, with a search for lower electronic states (13 atoms): 24 s on 8 vCPUs (AMD EPYC).", "r²SCAN+rVV10 search for saddles and their ends in our DFT code, with the learned potential PET-MAD choosing the steps (85 atoms): 8,524 s on 16 vCPUs (Intel Xeon).", "rev-vdW-DF2 single point of a molecule in our DFT code, with a search for lower electronic states (13 atoms): 16 s on 8 vCPUs (AMD EPYC).", "RPBE single point of a molecule in our DFT code, with a search for lower electronic states (13 atoms): 10 s on 8 vCPUs (AMD EPYC).", "HSE06-D3(BJ) single point of a molecule in our DFT code, with a search for lower electronic states (13 atoms): 24 s on 8 vCPUs (AMD EPYC).", "ωB97M-V single point of a molecule in our DFT code, with a search for lower electronic states (13 atoms): 51 s on 8 vCPUs (AMD EPYC).", "rev-vdW-DF2 single point in our DFT code, with a search for lower electronic states (72 atoms): 177 s on 16 vCPUs (Intel Xeon).", "RPBE single point in our DFT code, with a search for lower electronic states (72 atoms): 258 s on 16 vCPUs (Intel Xeon).", "HSE06-D3(BJ) single point in our DFT code, with a search for lower electronic states (72 atoms): 28 s on one H100.", "ωB97M-V single point in our DFT code, with a search for lower electronic states (72 atoms): 90 s on one H100.", "rev-vdW-DF2 single points on 4 structures in our DFT code, with a search for lower electronic states (85 atoms): 749 s on 16 vCPUs (Intel Xeon 6975P-C).", "RPBE single points on 4 structures in our DFT code, with a search for lower electronic states (85 atoms): 944 s on 16 vCPUs (AMD EPYC 9755).", "HSE06-D3(BJ) single points on 4 structures in our DFT code, with a search for lower electronic states (85 atoms): 111 s on one H100.", "ωB97M-V single points on 4 structures in our DFT code, with a search for lower electronic states (85 atoms): 378 s on one H100.", "r²SCAN+rVV10 force constants by finite differences in our DFT code, 5 runs (72 to 85 atoms): 1,017 to 5,803 s each on 16 vCPUs (AMD EPYC, AMD EPYC 9755, Intel Xeon).", "r²SCAN+rVV10 force constants by finite differences in our DFT code (13 atoms): 209 s on 8 vCPUs (AMD EPYC).", "search for paths from the adsorbed complex with the learned potential PET-MAD and D3(BJ) (85 atoms): 2,154 s on 8 vCPUs (AMD EPYC 9755).", "r²SCAN+rVV10 search for a saddle in our DFT code, with the learned potential PET-MAD choosing the steps (85 atoms): 449 s on 16 vCPUs (AMD EPYC 9755)."]}